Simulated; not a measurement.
{"formula": "La2ScVO6", "space_group": "P2_1/c", "property": "electric field gradients and quadrupole couplings", "method": {"name": "r²SCAN+U (U = 1 eV on V)", "program": "dft", "known_error": "In our tests on 74 crystals, none a known magnet or with a U, 83 quadrupole couplings lay typically 10% from the measured ones, but small ones can be far off, and in four salts with nearly degenerate d orbitals Fe's Mössbauer splittings were mostly 1.6 to 3 times too large."}, "notes": ["The gradients are for atoms at rest. Vzz is the tensor's principal value of largest size. A coupling is the size of eQVzz/h, for the isotope's tabulated quadrupole moment Q (Stone, IAEA, INDC(NDS)-0833, 2021). A site's number counts its element's sites in the structure's order.", "The gradients are those of the magnetic state, whose order, uneven filling of the orbitals or slight distortion can give a site a gradient or an asymmetry that the structure's symmetry forbids. Where it makes a site's atoms differ, the largest is given. An NQR line leaves out the hyperfine field of that order, which would split it.", "The remaining notes are on the crystal's structure and ground state.", "In our tests on oxides, the gap in r²SCAN with a U missed measured ones by 0.5 eV on average, and was about as often too wide as too narrow.", "r²SCAN+U can choose the wrong magnetic order, or give one to a crystal that really has none."], "caution": "Some of these results are doubtful; see the notes after them.", "structure": {"cell": {"a": 5.589, "b": 5.654, "c": 9.8, "beta": 124.58}, "sites": [["La", "4e", 0.2582, 0.0412, 0.7506], ["Sc", "2a", 0, 0, 0], ["V", "2d", 0.5, 0, 0.5], ["O", "4e", 0.1644, 0.0233, 0.2508], ["O", "4e", 0.2592, 0.7026, 0.0451], ["O", "4e", 0.3437, 0.2131, 0.0451]], "relaxed_in": "r²SCAN+U (U = 1 eV on V)", "starting_structure": "a calculated one from the Alexandria database"}, "values": {"sites": {"La": {"Vzz_1e21_V_per_m2": -12.0, "asymmetry": 0.17, "isotope": "139La", "quadrupole_coupling_size_MHz": 59.8, "highest_NQR_line_MHz": 12.8}, "Sc": {"Vzz_1e21_V_per_m2": -0.73, "asymmetry": 0.99, "isotope": "45Sc", "quadrupole_coupling_size_MHz": 3.87, "highest_NQR_line_MHz": 0.742}, "V": {"Vzz_1e21_V_per_m2": -7.83, "asymmetry": 0.37, "Vzz_axis": "at 76° to its shortest bond (to O)", "isotope": "51V", "quadrupole_coupling_size_MHz": 9.85, "highest_NQR_line_MHz": 2.08}, "O1": {"Vzz_1e21_V_per_m2": -1.56, "asymmetry": 0.81, "isotope": "17O", "quadrupole_coupling_size_MHz": 0.963, "highest_NQR_line_MHz": 0.263}, "O2": {"Vzz_1e21_V_per_m2": -1.19, "asymmetry": 0.5, "isotope": "17O", "quadrupole_coupling_size_MHz": 0.739, "highest_NQR_line_MHz": 0.212}, "O3": {"Vzz_1e21_V_per_m2": -1.95, "asymmetry": 0.17, "isotope": "17O", "quadrupole_coupling_size_MHz": 1.21, "highest_NQR_line_MHz": 0.36}}}, "ground_state": {"method": "r²SCAN+U", "program": "dft", "energy_above_hull_meV_per_atom": 5, "magnetic_order": "antiferromagnetic"}, "notes_on_the_results": {"notes": ["By Löwdin's projections, V's d orbitals hold 3.27 electrons, and dxy + dx²−y² − (dxz + dyz)/2 − dz² is −0.66, with z along the axis of Vzz. These counts move charge from anions to cations, so they compare only between sites with like neighbours, and to about 0.03 electron. A positive imbalance makes Vzz more positive, but uneven p orbitals, which aren't counted, often outweigh it.", "Where the asymmetry is near 1, Vzz's sign and axis say little.", "The remaining notes are on the crystal's structure and ground state.", "The electrons with a U may settle in several states, and this is the lowest that a search found in this cell."]}, "run_times": {"this_property": ["r²SCAN+U single point with electric field gradients (20 atoms, 150 k-points, spin-polarised): 59 s on 16 vCPUs (AMD EPYC).", "r²SCAN+U single point (20 atoms, 150 k-points, spin-polarised): 57 s on 16 vCPUs (AMD EPYC).", "Together these used 31 vCPU-minutes."]}}